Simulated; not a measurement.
{"formula": "YNiSb", "space_group": "F-43m", "property": "spin–orbit splittings at the band edges", "method": {"name": "r²SCAN with spin–orbit coupling", "program": "dft", "known_error": "In our tests on 11 semiconductors with no atom heavier than tellurium, r²SCAN's split-off energies were typically 5% under the measured ones (in Carrier and Wei, arXiv:cond-mat/0403409), while its gaps are usually too narrow, and its spin splittings have had only one test against measurement (Sakano et al., arXiv:1205.3005)."}, "notes": ["The bands, and so the gap, were made self-consistent with spin–orbit coupling, with no atom moved.", "Coordinates of k are in the reciprocal axes of the conventional cell."], "caution": "The crystal's structure or ground state is in some doubt; see the notes after the results.", "structure": {"cell": {"a": 6.33}, "sites": [["Y", "4a", 0, 0, 0], ["Ni", "4c", 0.25, 0.25, 0.25], ["Sb", "4b", 0.5, 0.5, 0.5]], "relaxed_in": "r²SCAN", "starting_structure": "a measured one from the Crystallography Open Database"}, "values": {"r²SCAN_gap_without_the_coupling_eV": 0.4, "r²SCAN_gap_with_the_coupling_eV": 0.36, "valence_top_at": "Γ", "conduction_bottom_at": "near k = (1, 0.01, 0)", "valence_split_off_energy_eV": 0.13, "valence_spin_splitting_meV": 0, "conduction_spin_splitting_meV": 3, "conduction_spin_splitting_coefficient_α_eV_Å": 0.15}, "ground_state": {"method": "r²SCAN", "program": "dft", "energy_above_hull_meV_per_atom": 0, "magnetic_order": "none"}, "notes_on_the_results": {"notes": ["Without the coupling, the valence edge at Γ is a threefold level. With it, the edge there is fourfold, counting spins, and a twofold level lies 131 meV lower, which is the split-off energy.", "Without the coupling, the conduction edge isn't a threefold level that lies clear of the other bands, so it gets no split-off energy.", "Spins at the valence edge: the band's two branches lie within 1 meV of each other. At Γ the level is fourfold, or nearly, so no one Rashba coefficient describes it.", "Spins at the conduction edge: the band's two branches lie 3.1 meV apart. The edge lies 0.010 Å⁻¹ from X, where time reversal makes them meet, and under 1 meV lower than the band there. Near X they part by 2αk, with a linear coefficient α of 0.15 eV Å across [1 0 0] and next to nothing along it. The spins turn the opposite way to k as k goes round the point, in Dresselhaus's pattern. Their component along any one axis makes up at most 50% of their squared length, with each direction of k weighted by its splitting squared. The points that are equivalent to it, or nearly, have other axes, and over them all the share is 33%.", "The remaining notes are on the crystal's structure and ground state.", "Without spin–orbit coupling, a narrow gap in r²SCAN of a compound of Sb, Te, Hg or Tl can be too wide as well as too narrow."]}, "run_times": {"this_property": ["r²SCAN+SOC single point with band energies (3 atoms, 6×6×6 k-mesh, with a search for the band edges): 17 s on 4 vCPUs (AMD EPYC)."]}}